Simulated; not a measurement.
{"formula": "TaSb3O8", "space_group": "P1", "property": "effective masses", "method": {"name": "r²SCAN without spin–orbit coupling or phonons, as the bare bands' conductivity masses, averaged over each edge's carriers at 300 K", "program": "The DFT code and BoltzTraP2 26.3.1", "known_error": "We have no test on bands as narrow as its holes', whose masses depend strongly on the functional, and whose real carriers often hop as small polarons, while in our tests the electrons' masses of 12 semiconductors were 8% off HSE06's."}, "notes": ["A carrier's mass is the harmonic mean over directions.", "The distance to the next band is the least at one k-point, among the states within 0.1 eV of the edge.", "Values are capped at 50 mₑ. A heavier mass is only rough, and the interpolation's noise can make it far too light.", "Coordinates of k are in the reciprocal axes of the conventional cell.", "The remaining notes are on the crystal's structure and ground state.", "The gap in r²SCAN is typically 20 to 30% too narrow, by our tests."], "caution": "Some of these results are doubtful; see the notes after them.", "structure": {"cell": {"a": 4.895, "b": 5.504, "c": 23.723, "alpha": 89.99, "beta": 90, "gamma": 90.07}, "sites": [["Ta", "1a", 0, 0, 0], ["Ta", "1a", -0.0015, 0.2592, 0.75], ["Ta", "1a", 0.0022, 0.2639, 0.2501], ["Ta", "1a", 0.508, 0.7591, 0.7502], ["Sb", "1a", 0.0024, 0.0033, 0.5001], ["Sb", "1a", 0.0441, 0.608, 0.3758], ["Sb", "1a", 0.0504, 0.6097, 0.8756], ["Sb", "1a", 0.4554, 0.1095, 0.8755], ["Sb", "1a", 0.4578, 0.1121, 0.3759], ["Sb", "1a", 0.4975, 0.5001, 0.0014], ["Sb", "1a", 0.5018, 0.5033, 0.5003], ["Sb", "1a", 0.5045, 0.7639, 0.2517], ["Sb", "1a", 0.5463, 0.1541, 0.6253], ["Sb", "1a", 0.5462, 0.1522, 0.1258], ["Sb", "1a", 0.9552, 0.6551, 0.1261], ["Sb", "1a", 0.9588, 0.6551, 0.6251], ["O", "1a", 0.1612, 0.9543, 0.4236], ["O", "1a", 0.164, 0.9526, 0.9242], ["O", "1a", 0.1703, 0.2863, 0.8295], ["O", "1a", 0.1684, 0.2859, 0.3299], ["O", "1a", 0.2055, 0.7149, 0.5292], ["O", "1a", 0.2113, 0.7143, 0.029], ["O", "1a", 0.2185, 0.9922, 0.2271], ["O", "1a", 0.2251, 0.0032, 0.7259], ["O", "1a", 0.2808, 0.5032, 0.7259], ["O", "1a", 0.2851, 0.4937, 0.2255], ["O", "1a", 0.2934, 0.213, 0.0278], ["O", "1a", 0.2984, 0.2148, 0.5292], ["O", "1a", 0.3348, 0.7864, 0.8291], ["O", "1a", 0.3351, 0.7849, 0.3304], ["O", "1a", 0.3422, 0.4539, 0.4239], ["O", "1a", 0.3414, 0.4514, 0.9237], ["O", "1a", 0.6631, 0.8127, 0.1742], ["O", "1a", 0.6636, 0.4827, 0.5795], ["O", "1a", 0.6652, 0.4799, 0.0802], ["O", "1a", 0.6706, 0.8157, 0.6737], ["O", "1a", 0.7099, 0.05, 0.2781], ["O", "1a", 0.7092, 0.7834, 0.4735], ["O", "1a", 0.7105, 0.0591, 0.778], ["O", "1a", 0.7157, 0.7715, 0.9755], ["O", "1a", 0.7848, 0.2726, 0.9772], ["O", "1a", 0.7946, 0.2834, 0.4736], ["O", "1a", 0.7895, 0.5488, 0.2793], ["O", "1a", 0.7954, 0.5588, 0.7779], ["O", "1a", 0.8358, 0.9791, 0.0801], ["O", "1a", 0.8348, 0.3153, 0.6738], ["O", "1a", 0.8408, 0.9826, 0.5794], ["O", "1a", 0.837, 0.3114, 0.1743]], "relaxed_in": "r²SCAN", "starting_structure": "a calculated one from the Materials Project"}, "values": {"electron_mass_mₑ": 1.1, "electron_masses_by_direction_mₑ": {"along b": 0.58, "along a": 0.9, "along c": "over 50"}, "electron_density_of_states_mass_mₑ": 1.2, "effective_density_of_conduction_states_at_300_K_per_cm3": 3.2e+19, "conduction_bottom_at": "zone-boundary point k = (0, 0, 0.5)", "distance_to_the_next_conduction_band_eV": 0.62, "hole_mass_mₑ": 6.0, "hole_masses_by_direction_mₑ": {"at 2° from b": 2.6, "at 2° from the normal to the bc plane": 9.5, "along c": "over 50"}, "hole_density_of_states_mass_mₑ": 5.8, "effective_density_of_valence_states_at_300_K_per_cm3": 3.5e+20, "valence_top_at": "zone-boundary point k = (0, 0, 0.5)", "distance_to_the_next_valence_band_eV": 0.04}, "ground_state": {"method": "r²SCAN", "program": "dft", "energy_above_hull_meV_per_atom": 1, "magnetic_order": "none"}, "notes_on_the_results": {"notes": ["Electrons, whose edge lies at the zone-boundary point k = (0, 0, 0.5): 0.58 mₑ along b, 0.90 along a and 11000 along c, with a harmonic mean of 1.06. Their density-of-states mass, with all bands and valleys, is 1.17 mₑ. At the edge's own wavevector, the next band lies 0.65 eV higher. Among the states within 0.1 eV of the edge, that vertical distance falls to about 0.62 eV.", "Holes, whose edge lies at the zone-boundary point k = (0, 0, 0.5): 2.57 mₑ at 2° from b, 9.51 at 2° from the normal to the bc plane and 170 along c, with a harmonic mean of 6.00. Their density-of-states mass, with all bands and valleys, is 5.79 mₑ. At the edge's own wavevector, the next band lies 0.05 eV lower. Among the states within 0.1 eV of the edge, that vertical distance falls to about 0.04 eV.", "HSE06 puts the conduction bottom at Γ, so the electrons' masses may differ from these.", "HSE06 puts the valence top at Γ, so the holes' masses may differ from these."]}, "run_times": {"this_property": ["r²SCAN single point with band energies, 6 runs (48 atoms, 18 k-points): from 33 s (bands at 1 k-point) to 7.6 min (bands at 320 k-points) on 16 vCPUs (Intel Xeon), summing to 25 min.", "BoltzTraP2, band interpolation and Boltzmann transport (48 atoms, 7 bands, 523 irreducible k-points): 4 s on 4 vCPUs (AMD EPYC).", "Together these used 6.7 vCPU-hours."]}}